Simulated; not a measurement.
{"formula": "Mg3Fe2O7", "space_group": "Cmc2_1", "property": "orbital make-up of the electronic states", "method": {"name": "r²SCAN+U (U = 2.5 eV on Fe), with Löwdin's projections of the states", "program": "our DFT code", "known_error": "In our tests on eleven compounds of Cr to Ni, VASP's U, which acts on other orbitals than our DFT code's, gave the d states 1 to 9 points more of the valence edge, in one made the lowest empty state another band's, and moved the d states' centre up by up to 0.4 eV and the anion's p down by up to 0.6 in the five where those were compared, while another choice of orbitals often changes a share by 10 to 60% of itself."}, "notes": ["Our DFT code projects the states on free atoms' orbitals, made orthogonal by Löwdin's method, and our own script averages over energy, so counts and shares are approximate.", "A shell's centre is the mean energy of the middle 80% of its filled states, over all its element's atoms, and its marks are the means around their 10% and 90% points. Its count includes its share of the bonds, so a formally empty shell has one too.", "What a shell has below the lowest energy that is counted, as in the 2s bands of N, O and F, is left out, so its count can be short.", "Energies are from the valence-band top, and states are counted down to −12 eV. A shell may have gaps between its marks, so its centre is a mean and needn't be a level. Weight in a distant band can pull a mark far out, and the centre too.", "The U lowers the filled states of the shell that it acts on and raises the empty ones, so these figures depend on its size.", "The shares of the highest filled and the lowest empty state are means over any states that are degenerate with them. Those within 0.3 eV can differ, since a flatter band nearby can outweigh that state.", "The rest of the states lies in shells that aren't named, such as most elements' outer s, or in no orbital, as between the atoms. Most metals' empty p shells aren't projected on, so their neighbours' counts and shares take in part of that weight.", "The remaining notes are on the crystal's structure and ground state.", "In our tests on oxides, the gap in r²SCAN with a U missed measured ones by 0.5 eV on average, and was about as often too wide as too narrow.", "r²SCAN+U can choose the wrong magnetic order, or give one to a crystal that really has none."], "caution": "The crystal's structure or ground state is in some doubt; see the notes after the results.", "structure": {"cell": {"a": 17.212, "b": 5.037, "c": 5.397}, "sites": [["Mg", "4a", 0, 0.2392, 0], ["Mg", "8b", 0.1912, 0.2436, 0.1574], ["Fe", "8b", 0.1047, 0.248, 0.579], ["O", "4a", 0, 0.378, 0.6278], ["O", "8b", 0.0783, 0.0613, 0.2384], ["O", "8b", 0.1324, 0.4535, 0.8868], ["O", "8b", 0.2056, 0.129, 0.528]], "relaxed_in": "r²SCAN+U (U = 2.5 eV on Fe)", "starting_structure": "a calculated one from the Alexandria database"}, "values": {"filled_shells": {"Fe 3d": {"electrons_per_atom": 5.6, "centre_eV": -5.93, "lower_mark_eV": -7.4, "upper_mark_eV": -2.3}, "O 2p": {"electrons_per_atom": 5.2, "centre_eV": -2.89, "lower_mark_eV": -5.6, "upper_mark_eV": -1.1}}, "shares_within_0.3_eV_of_the_valence_band_top_percent": {"O 2p": 72, "Fe 3d": 24, "the rest": 4}, "shares_within_0.3_eV_of_the_conduction_band_bottom_percent": {"O 2p": 64, "Fe 3d": 31, "the rest": 5}, "shares_of_the_highest_filled_state_percent": {"O 2p": 72, "Fe 3d": 24, "the rest": 4}, "shares_of_the_lowest_empty_state_percent": {"O 2p": 65, "Fe 3d": 29, "the rest": 6}}, "ground_state": {"method": "r²SCAN+U", "program": "our DFT code", "energy_above_hull_meV_per_atom": 103, "magnetic_order": "antiferromagnetic"}, "notes_on_the_results": {"notes": ["The remaining notes are on the crystal's structure and ground state.", "The electrons with a U may settle in several states, and this is the lowest that a search found in this cell."]}, "run_times": {"this_property": ["Our DFT code, r²SCAN+U single point with density of states (48 atoms, 72 k-points, 462-point k-mesh for the density of states, spin-polarised): 13 min on 16 vCPUs (AMD EPYC)."]}}